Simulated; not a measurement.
{"formula": "KPaBr5", "space_group": "C2/c", "property": "relaxed structure and formation energy", "method": {"name": "r²SCAN+rVV10", "program": "dft", "known_error": "On compounds of Pa to Cm in our tests, with or without rVV10, it missed over 50 measured formation enthalpies by 0.07 to 0.08 eV per atom and 147 volumes by 2.2% on average. Its competing phases and elements may have used any of our builds. Put on one zero, their energies agreed within 0.13 meV per atom in nine of ten, but about one magnetic run in fifty ended in another state."}, "notes": ["The values with spin–orbit coupling rest on a further run, with no atom moved and the spins started along c. All the others leave it out. With Pa to Cm we haven't tested the coupling's effect on the formation energy against measurement, and it can differ much between functionals and between programs.", "The hull is built from a list of measured and predicted phases of these elements, in the same method. Most of those were relaxed by a learned potential and then loosely by DFT, which in a few left the potential's cell as it was.", "In our tests the cohesive energies of Th to Cm missed by up to 1 eV per atom.", "A label such as Br1 counts that element's sites, in the structure's order.", "The formation energy is relative to bcc K, tetragonal Pa and solid Br₂.", "Our list of phases has no other structure of this formula, so none was compared.", "Few compounds of Pa have been made, so a missing competing phase is likelier than usual.", "A partly filled 5f shell has several states in r²SCAN, and a calculation can end in one that is up to 0.1 eV per atom above the lowest, with another gap and another ranking of the magnetic orders.", "The moments on protactinium are the spins alone, without the orbital moment, which opposes the spin and is usually as large or larger. The real moments on protactinium, and their order, may be quite different, or they may vanish.", "Protactinium has no stable isotope, so this crystal is radioactive.", "With spin–orbit coupling a gap in r²SCAN+rVV10 is usually too narrow, so it needn't be nearer the real one than the gap without.", "r²SCAN+rVV10 can choose the wrong magnetic order, or give one to a crystal that really has none."], "caution": "Some of these results are doubtful; see the notes after them.", "structure": {"cell": {"a": 12.323, "b": 7.869, "c": 11.523, "beta": 114.29}, "sites": [["K", "4e", 0, 0.4907, 0.25], ["Pa", "4a", 0, 0, 0], ["Br", "4e", 0, 0.057, 0.25], ["Br", "8f", 0.1094, 0.3135, 1.0248], ["Br", "8f", 0.2148, 0.1576, 0.626]], "relaxed_in": "r²SCAN+rVV10", "before_relaxation": {"source": "a calculated one from the Alexandria database", "space_group": "C2/c", "cell": {"a": 13.068, "b": 9.079, "c": 11.385, "beta": 114.13}, "sites": [["K", "4e", 0, 0.4634, 0.25], ["Pa", "4a", 0, 0, 0], ["Br", "4e", 0, 0.0723, 0.25], ["Br", "8f", 0.0639, 0.2918, 0.9939], ["Br", "8f", 0.2208, 0.0849, 0.6186]]}}, "values": {"formation_energy_eV_per_atom": -1.74, "energy_above_hull_meV_per_atom": 67, "cohesive_energy_eV_per_atom": 3.91, "band_gap_eV": 1.09, "gap_is_direct": true, "least_direct_gap_eV": 1.09, "density_g_per_cm3": 4.37, "volume_Å3_per_atom": 36.37, "magnetic_order": "antiferromagnetic", "kind_of_order_is_decided_in_this_method": true, "net_moment_μB_per_formula_unit": 0.0, "formation_energy_with_spin_orbit_eV_per_atom": -1.736, "band_gap_with_spin_orbit_eV": 0.87, "dimensions_of_bonding": 3, "is_polar": false, "nearest_neighbours_Å": {"Pa–Br": 2.74, "K–Br": 3.27}, "neighbours": {"K": "7 Br (2 at 3.27, 3 at 3.41 and 2 at 3.66 Å)", "Pa": "6 Br (2 at 2.74, 2 at 2.77 and 2 at 2.92 Å) [PaBr₆ octahedron, angles 86 to 94°]", "Br1": "2 Pa at 2.92 Å (162° apart) and 1 K at 3.41 Å", "Br2": "1 Pa at 2.77 Å and 2 K at 3.27 and 3.66 Å", "Br3": "1 Pa at 2.74 Å and 1 K at 3.41 Å"}, "lowest_mixture_of_other_formulas": [{"formula": "K2PaBr6", "space_group": "P2_1/c", "share_of_atoms": 0.643, "formation_energy_eV_per_atom": -1.873, "structure_is_from": "Alexandria"}, {"formula": "PaBr4", "space_group": "I4_1/a", "share_of_atoms": 0.357, "formation_energy_eV_per_atom": -1.688, "structure_is_by_analogy": true}], "energy_above_that_mixture_meV_per_atom": 67}, "notes_on_the_results": {"notes": ["DFT reaches this structure both by itself and after a learned potential has taken the relaxation's first steps. No distortion of lower symmetry was looked for, except any that an order of spins or orbitals brings, so the crystal may be unstable against one.", "The lowest orders that were compared lie within 1 meV per magnetic atom of each other, so in this method the crystal would order only below about 10 K, if at all, unless other pairs of spins couple more strongly.", "The crystal's relaxation moved far from the starting structure.", "Through its 6 Br, Pa shares corners with 2 Pa (Pa–Br–Pa 162°). That count leaves out K.", "The PaBr₄ in the mixture lies 4 meV per atom below a measured form, which is in space group I4_1/amd (COD 1527192).", "The band gap is direct, at the zone-boundary point k = (1, 0, −0.5). The valence bands are as high at the zone-boundary point k = (0.5, 0.5, 0), to within 0.01 eV. r²SCAN puts the filled 5f levels of protactinium too high and the empty ones too low, so the real gap may be much wider than r²SCAN's, as it was by 1.5 to 2 eV in our tests of three dioxides. Here k is in the reciprocal axes of the conventional cell."]}, "run_times": {"relaxation_and_ground_state": ["The learned potential PET-MAD, first guess at the structure, which DFT may not use (14 atoms): 12 s on 4 vCPUs (AMD EPYC).", "r²SCAN+rVV10 single point, 3 runs (14 atoms): from 17 s (30 k-points, light settings) to 41 s (18 k-points, spin-polarised) on 4 vCPUs (Intel Xeon), summing to 95 s.", "r²SCAN+rVV10 single point, 18 runs (spin-polarised): from 12 s (14 atoms, 30 k-points, light settings) to 46 s (28 atoms, 24 k-points, light settings) on 16 vCPUs (Intel Xeon), summing to 7.3 min.", "r²SCAN+rVV10 relaxation, 5 runs (14 atoms, spin-polarised): from 11 s (18 k-points, 2 steps) to 57 s (48 k-points, 9 steps) on 16 vCPUs (Intel Xeon), summing to 2.7 min.", "r²SCAN+rVV10 single point with band energies, 3 runs (14 atoms, spin-polarised): from 15 s (15 k-points, bands at 17 k-points) to 80 s (75 k-points, bands at 96 k-points) on 16 vCPUs (Intel Xeon), summing to 2.3 min.", "r²SCAN+rVV10+SOC single point with band energies, 2 runs (14 atoms, 15 k-points): 35 s (with a search for the band edges over many further k-points) and 45 s (bands at 17 k-points) on 16 vCPUs (Intel Xeon).", "Together these used 3.8 vCPU-hours."]}}